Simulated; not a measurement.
{"subject": "A step of wet etching: the Si–F bond of Si(OSiH₃)₃–F, attacked in water by water, helped by F⁻, with 3 further water molecules", "context": "The cluster is a free molecule that stands for one site of fluorinated SiO₂, with no lattice to hold it. The etchant is met in ammonium fluoride. Clusters and etchants are crossed systematically, so this needn't be a workable etch, and one step's rate isn't a film's etch rate.", "cluster_smiles": "[SiH3]O[Si:1](O[SiH3])(O[SiH3])[F:2]", "etchant_smiles": "[OH2:3].[F-]", "numbered_atoms": "1 is the centre, 2 leaves it, and 3 or an atom like it attacks. Protons on N, O, S and halogens are free to move, so the names are of the starting forms.", "total_charge": -1, "method": {"search": "A learned potential (OrbMol-v2), with a correction for the solvent that we fitted to DFT, searched at random for the complexes, intermediates and saddles, with protons passing directly or by way of the other molecules. It kept only paths on which the named etchant breaks the named bond, though a water may bind the centre too, and which leave the cluster's other bonds whole. So an attack by another of the molecules, on another bond or on a capping group may be faster. Most of that search ran on a quicker network that we taught to copy the potential, which then refined the lowest. All structures are closed shells, so no path by way of radicals, or of the solid's own electrons and holes, was searched.", "structures_and_vibrations": "B3LYP-D4 in PySCF, in a C-PCM continuum of water with SMD's radii (but at least 2 Å for metals), then converged the lowest candidates, followed each saddle downhill to both its ends by relaxations in short steps, and gave the vibrations, by differences of its forces. Its basis is def2-SVP on H to F, and def2-TZVP on heavier atoms without the main groups' f functions, with diffuse functions on N, chalcogens and halogens. Every structure, vibration and energy here is from DFT or beyond. ", "energies": "Final energies are single points by PySCF, in the def2-TZVPD basis with density fitting, in SMD's continuum of water at 25 °C, with SMD18's radii for Br and I and at least 2 Å for each metal. Elements past Kr have def2's scalar-relativistic core potentials, and there is no other relativity, no spin–orbit coupling and no counterpoise correction. The second continuum is C-PCM, with 1.2 times the van der Waals radii (1.32 Å for H, and at least 2.4 Å for metals) and no surface tensions. The values in a vacuum are on the same structures. There most ions with two or more negative charges don't bind their last electrons, which only the basis holds in. CCSD(T) is a composite estimate of its basis limit in a vacuum, with ωB97M-V's solvation energy added: Hartree–Fock in quadruple zeta, MP2's correlation extrapolated from triple and quadruple zeta (both by PySCF), and Psi4's DLPNO-CCSD(T) less its local MP2 in triple zeta, with its normal cut-offs, but for a tight one on pairs and looser ones on triples. The bases are jun-cc-pV(n+d)Z for H, B to F and Al to Cl, cc-pwCVnZ for the d block, and aug-cc-pwCVnZ less its highest diffuse shell for the heavier p block, with core potentials from Cu on. The d block's outer cores and the heavier p block's d shells are correlated, and other cores are frozen. On 14 small reactions of ours, the local approximation was 0.014 eV (0.6% of their mean size) from canonical CCSD(T) on average, and at most 0.04 eV (3%), and bound every complex a little too weakly.", "charges_and_bond_orders": "Charges, Wiberg's bond orders (both in intrinsic atomic orbitals) and frontier levels are ωB97M-V's in SMD. Atoms are numbered by their lines in that point's own structure, and angles are in degrees.", "free_energies": "A free energy adds to each method's energy the zero-point and thermal terms of a rigid rotor and harmonic oscillator, with Grimme's free-rotor entropy for soft modes, at 1 mol/L. Each state is the lowest arrangement that was found for it, with no symmetry number or entropy of conformers, so values are for one bond. Changes of conformer and of hydrogen bonds, the moves of protons away from an intermediate's centre or within the reactants' and products' complexes, and a metal's uptake of water are all taken to be fast.", "barriers_and_rates": "The barrier is the largest rise in free energy along the path, from the separate reactants, their complex, or any intermediate that is reached before that rise's top. B3LYP-D4, with estimated thermal terms, judges which minima off the path are so reached. But where such a minimum seemed deep enough to raise the barrier, and its way in lay within about 30 kJ/mol of that top, ωB97M-V at 25 °C settles it for all methods. Every method's barrier is along the path that is lowest by ωB97M-V, which needn't be its own lowest. Rates are Eyring's, with no tunnelling or recrossing. The continuum is that of pure water at 25 °C at every temperature, which is a rough stand-in for a hot or concentrated bath, and its own entropy is counted in the energy. Bringing molecules together costs a gas's entropy here, so a barrier from the separate reactants probably grows too fast with temperature, by roughly 15 kJ/mol in 100 K, and these rates give no reliable activation energy."}, "known_errors": "These calculations missed their check against measurements, in every method. On 31 measured rates of molecules in water, ωB97M-V's barriers are 13 kJ/mol (17%) off on average, which is over a hundredfold in rate. It orders 49 of 53 clearly different pairs of molecules' rates rightly, but its differences are about as far off as the measured ones are large. Against 19 etch rates of Si, Ge and their compounds, each taken as one site's barrier, it's 27 kJ/mol (30%) off, and orders only 16 of 21 clear pairs rightly, so it doesn't predict selectivities. Its 22 activation energies are 30 kJ/mol (51%) too low on average. No molecule tested an oxidation, fluoride's attack on Si, or any bond of Si or Ge but Si–O, and nothing tested HfO₂, ZrO₂, a low-k film or any III–V compound but AlN. Water's own path also runs in such a bath, so a barrier above water's doesn't mean that this etchant slows the step. In our own tests, three new searches in place of the one, with an earlier and less thorough way of following them up, moved 102 barriers by 4 kJ/mol (6%) on average, 13 of them by over 10, and by at most 26. Converging and vibrating the structures again in a triple-zeta basis on every atom moved 21 smaller cases' barriers by 1.2 kJ/mol (1.4%) on average, and by at most 4. The forces leave out the grid's response. Adding it, on a finer grid, moved 34 structures' free energies by 0.3 kJ/mol on average (0.4% of a typical barrier), and by at most 3.", "separate_reactants": {"about": "The zero of every level is the cluster alone at 1 mol/L, and the etchant together with its waters at 1 mol/L, each in the continuum. The etchant's waters are arranged as in a further search, for forms with fewer hydrogen bonds, whose softer vibrations lower the free energy. ", "cluster": {"centre": "Si2", "centre's_charge": 2.02, "centre's_neighbours": [{"atoms": "Si2–F1", "group": "F, which leaves", "length_ang": 1.605, "bond_order": 0.63, "charge": -0.58, "hydrogen_bonds_accepted": 0}, {"atoms": "Si2–O3", "group": "O(Si)", "length_ang": 1.606, "bond_order": 0.75, "charge": -1.02, "hydrogen_bonds_accepted": 0, "angle_from_the_leaving_atom": 107}, {"atoms": "Si2–O5", "group": "O(Si)", "length_ang": 1.606, "bond_order": 0.75, "charge": -1.02, "hydrogen_bonds_accepted": 0, "angle_from_the_leaving_atom": 107}, {"atoms": "Si2–O7", "group": "O(Si)", "length_ang": 1.605, "bond_order": 0.75, "charge": -1.02, "hydrogen_bonds_accepted": 0, "angle_from_the_leaving_atom": 107}], "highest_filled_eV": -11.24, "lowest_empty_eV": 0.705}, "etchant_with_its_waters": {"molecules": "F⁻ + 4 H₂O", "highest_filled_eV": -11.175, "imaginary_modes_counted_as_real_per_cm": ["52i", "10i"]}}, "mechanism": "associative: the centre takes a new group, and the bond breaks afterwards", "lowest_path_found": [{"point": "the reactants' complex", "molecules": "Si₄H₉O₃F + F⁻ + 4 H₂O", "free_energy_at_25_C_kJ_per_mol": {"ωB97M-V": 35.0, "PBE0-D3(BJ)": 42.9, "r²SCAN-D4": 32.2, "LC-ωPBE-D3(BJ)": 42.7, "ωB97M-V in C-PCM": 41.0}, "energy_without_thermal_terms_by_ωB97M-V_kJ_per_mol": -51.8, "centre": "Si3", "centre's_charge": 2.0, "centre's_neighbours": [{"atoms": "Si3–F8", "group": "F, which leaves", "length_ang": 1.617, "bond_order": 0.61, "charge": -0.59, "hydrogen_bonds_accepted": 0}, {"atoms": "Si3–O2", "group": "O(Si)", "length_ang": 1.61, "bond_order": 0.75, "charge": -1.01, "hydrogen_bonds_accepted": 0, "angle_from_the_leaving_atom": 104}, {"atoms": "Si3–O4", "group": "O(Si)", "length_ang": 1.61, "bond_order": 0.75, "charge": -1.01, "hydrogen_bonds_accepted": 0, "angle_from_the_leaving_atom": 104}, {"atoms": "Si3–O6", "group": "O(Si)", "length_ang": 1.61, "bond_order": 0.75, "charge": -1.01, "hydrogen_bonds_accepted": 0, "angle_from_the_leaving_atom": 104}], "imaginary_modes_counted_as_real_per_cm": ["28i"]}, {"point": "saddle 1", "what": "Between the two ends of its descents, Si3–O9 forms.", "unstable_mode_per_cm": "138i", "that_mode_mostly_changes": ["Si3–O9"], "free_energy_at_25_C_kJ_per_mol": {"ωB97M-V": 66.0, "PBE0-D3(BJ)": 71.8, "r²SCAN-D4": 62.1, "LC-ωPBE-D3(BJ)": 73.7, "ωB97M-V in C-PCM": 63.5}, "energy_without_thermal_terms_by_ωB97M-V_kJ_per_mol": -28.6, "centre": "Si3", "centre's_charge": 1.95, "centre's_neighbours": [{"atoms": "Si3–F8", "group": "F, which leaves", "length_ang": 1.653, "bond_order": 0.56, "charge": -0.61, "hydrogen_bonds_accepted": 0}, {"atoms": "Si3–O2", "group": "O(Si)", "length_ang": 1.628, "bond_order": 0.72, "charge": -1.01, "hydrogen_bonds_accepted": 0, "angle_from_the_leaving_atom": 98}, {"atoms": "Si3–O4", "group": "O(Si)", "length_ang": 1.625, "bond_order": 0.73, "charge": -1.01, "hydrogen_bonds_accepted": 0, "angle_from_the_leaving_atom": 98}, {"atoms": "Si3–O6", "group": "O(Si)", "length_ang": 1.621, "bond_order": 0.74, "charge": -1.01, "hydrogen_bonds_accepted": 0, "angle_from_the_leaving_atom": 98}, {"atoms": "Si3–O9", "group": "OH₂", "length_ang": 2.314, "bond_order": 0.2, "charge": -0.77, "hydrogen_bonds_accepted": 0, "angle_from_the_leaving_atom": 180}]}, {"point": "intermediate 1", "what": "an adduct", "molecules": "Si₄H₁₁O₄F + F⁻ + 3 H₂O", "free_energy_at_25_C_kJ_per_mol": {"ωB97M-V": 51.5, "PBE0-D3(BJ)": 54.6, "r²SCAN-D4": 43.6, "LC-ωPBE-D3(BJ)": 56.6, "ωB97M-V in C-PCM": 47.2}, "energy_without_thermal_terms_by_ωB97M-V_kJ_per_mol": -42.7, "centre": "Si3", "centre's_charge": 1.9, "centre's_neighbours": [{"atoms": "Si3–F8", "group": "F, which leaves", "length_ang": 1.736, "bond_order": 0.47, "charge": -0.62, "hydrogen_bonds_accepted": 0}, {"atoms": "Si3–O2", "group": "O(Si)", "length_ang": 1.652, "bond_order": 0.7, "charge": -1.02, "hydrogen_bonds_accepted": 0, "angle_from_the_leaving_atom": 92}, {"atoms": "Si3–O4", "group": "O(Si)", "length_ang": 1.654, "bond_order": 0.7, "charge": -1.02, "hydrogen_bonds_accepted": 0, "angle_from_the_leaving_atom": 91}, {"atoms": "Si3–O6", "group": "O(Si)", "length_ang": 1.668, "bond_order": 0.67, "charge": -1.01, "hydrogen_bonds_accepted": 1, "angle_from_the_leaving_atom": 91}, {"atoms": "Si3–O9", "group": "OH₂", "length_ang": 1.837, "bond_order": 0.45, "charge": -0.73, "hydrogen_bonds_accepted": 0, "angle_from_the_leaving_atom": 178}]}, {"point": "saddle 2", "what": "Between the two ends of its descents, H27 moves from O12 to F10 and H30 moves from O13 to O12.", "unstable_mode_per_cm": "610i", "that_mode_mostly_changes": ["O13–H30", "O12–H30", "F10–H27"], "free_energy_at_25_C_kJ_per_mol": {"ωB97M-V": 65.4, "PBE0-D3(BJ)": 61.9, "r²SCAN-D4": 48.9, "LC-ωPBE-D3(BJ)": 66.4, "ωB97M-V in C-PCM": 58.6}, "energy_without_thermal_terms_by_ωB97M-V_kJ_per_mol": -22.6, "centre": "Si3", "centre's_charge": 1.89, "centre's_neighbours": [{"atoms": "Si3–F8", "group": "F, which leaves", "length_ang": 1.772, "bond_order": 0.44, "charge": -0.62, "hydrogen_bonds_accepted": 0}, {"atoms": "Si3–O2", "group": "O(Si)", "length_ang": 1.665, "bond_order": 0.69, "charge": -1.02, "hydrogen_bonds_accepted": 0, "angle_from_the_leaving_atom": 89}, {"atoms": "Si3–O4", "group": "O(Si)", "length_ang": 1.681, "bond_order": 0.65, "charge": -1.0, "hydrogen_bonds_accepted": 1, "angle_from_the_leaving_atom": 89}, {"atoms": "Si3–O6", "group": "O(Si)", "length_ang": 1.664, "bond_order": 0.68, "charge": -1.02, "hydrogen_bonds_accepted": 0, "angle_from_the_leaving_atom": 89}, {"atoms": "Si3–O13", "group": "OH", "length_ang": 1.765, "bond_order": 0.53, "charge": -0.81, "hydrogen_bonds_accepted": 1, "angle_from_the_leaving_atom": 178}], "other_changing_bonds": [{"atoms": "F10–H27", "length_ang": 1.268, "bond_order": 0.3}, {"atoms": "O12–H27", "length_ang": 1.106, "bond_order": 0.53}, {"atoms": "O12–H30", "length_ang": 1.158, "bond_order": 0.47}, {"atoms": "O13–H30", "length_ang": 1.263, "bond_order": 0.37}]}, {"point": "intermediate 2", "what": "an adduct", "molecules": "Si₄H₁₀O₄F⁻ + HF + 3 H₂O", "free_energy_at_25_C_kJ_per_mol": {"ωB97M-V": 53.9, "PBE0-D3(BJ)": 54.5, "r²SCAN-D4": 46.6, "LC-ωPBE-D3(BJ)": 57.8, "ωB97M-V in C-PCM": 48.0}, "energy_without_thermal_terms_by_ωB97M-V_kJ_per_mol": -43.8, "centre": "Si3", "centre's_charge": 1.9, "centre's_neighbours": [{"atoms": "Si3–F8", "group": "F, which leaves", "length_ang": 1.74, "bond_order": 0.48, "charge": -0.65, "hydrogen_bonds_accepted": 0}, {"atoms": "Si3–O2", "group": "O(Si)", "length_ang": 1.666, "bond_order": 0.68, "charge": -1.02, "hydrogen_bonds_accepted": 0, "angle_from_the_leaving_atom": 90}, {"atoms": "Si3–O4", "group": "O(Si)", "length_ang": 1.672, "bond_order": 0.66, "charge": -1.01, "hydrogen_bonds_accepted": 0, "angle_from_the_leaving_atom": 90}, {"atoms": "Si3–O6", "group": "O(Si)", "length_ang": 1.768, "bond_order": 0.52, "charge": -1.0, "hydrogen_bonds_accepted": 1, "angle_from_the_leaving_atom": 177}, {"atoms": "Si3–O11", "group": "OH", "length_ang": 1.695, "bond_order": 0.66, "charge": -0.85, "hydrogen_bonds_accepted": 2, "angle_from_the_leaving_atom": 89}]}, {"point": "saddle 3", "what": "Between the two ends of its descents, Si3–F8 breaks.", "unstable_mode_per_cm": "131i", "that_mode_mostly_changes": ["Si3–F8"], "free_energy_at_25_C_kJ_per_mol": {"ωB97M-V": 69.4, "PBE0-D3(BJ)": 73.7, "r²SCAN-D4": 63.7, "LC-ωPBE-D3(BJ)": 76.3, "ωB97M-V in C-PCM": 67.0}, "energy_without_thermal_terms_by_ωB97M-V_kJ_per_mol": -24.5, "centre": "Si3", "centre's_charge": 1.9, "centre's_neighbours": [{"atoms": "Si3–F8", "group": "F, which leaves", "length_ang": 2.22, "bond_order": 0.2, "charge": -0.65, "hydrogen_bonds_accepted": 1}, {"atoms": "Si3–O2", "group": "O(Si)", "length_ang": 1.647, "bond_order": 0.69, "charge": -1.0, "hydrogen_bonds_accepted": 1, "angle_from_the_leaving_atom": 81}, {"atoms": "Si3–O4", "group": "O(Si)", "length_ang": 1.661, "bond_order": 0.66, "charge": -1.02, "hydrogen_bonds_accepted": 0, "angle_from_the_leaving_atom": 176}, {"atoms": "Si3–O6", "group": "O(Si)", "length_ang": 1.636, "bond_order": 0.72, "charge": -1.01, "hydrogen_bonds_accepted": 0, "angle_from_the_leaving_atom": 81}, {"atoms": "Si3–O12", "group": "OH", "length_ang": 1.655, "bond_order": 0.72, "charge": -0.87, "hydrogen_bonds_accepted": 1, "angle_from_the_leaving_atom": 80}]}, {"point": "the products' complex", "molecules": "Si₄H₁₀O₄ + HF₂⁻ + 3 H₂O", "free_energy_at_25_C_kJ_per_mol": {"ωB97M-V": 41.3, "PBE0-D3(BJ)": 35.3, "r²SCAN-D4": 34.0, "LC-ωPBE-D3(BJ)": 41.8, "ωB97M-V in C-PCM": 34.6}, "energy_without_thermal_terms_by_ωB97M-V_kJ_per_mol": -42.4, "centre": "Si3", "centre's_charge": 1.93, "centre's_neighbours": [{"atoms": "Si3–F8", "group": "F, which leaves", "length_ang": 3.692, "bond_order": 0, "charge": -0.62, "hydrogen_bonds_accepted": 3}, {"atoms": "Si3–O2", "group": "O(Si)", "length_ang": 1.637, "bond_order": 0.7, "charge": -1.01, "hydrogen_bonds_accepted": 1}, {"atoms": "Si3–O4", "group": "O(Si)", "length_ang": 1.617, "bond_order": 0.74, "charge": -1.01, "hydrogen_bonds_accepted": 0}, {"atoms": "Si3–O6", "group": "O(Si)", "length_ang": 1.636, "bond_order": 0.7, "charge": -1.01, "hydrogen_bonds_accepted": 1}, {"atoms": "Si3–O13", "group": "OH", "length_ang": 1.611, "bond_order": 0.82, "charge": -0.93, "hydrogen_bonds_accepted": 0}]}], "barrier": {"at_25_C_kJ_per_mol": {"ωB97M-V": 69.4, "PBE0-D3(BJ)": 73.7, "r²SCAN-D4": 63.7, "LC-ωPBE-D3(BJ)": 76.3}, "range_over_the_methods_kJ_per_mol": 12.6, "that_range_as_percent_of_ωB97M-V's_barrier": 18, "by_ωB97M-V_it_runs": "from the separate reactants to saddle 3", "its_parts_by_ωB97M-V_kJ_per_mol": {"energy_in_a_vacuum": -90.9, "the_continuum": 66.5, "zero_point_energy": 16.0, "thermal_enthalpy": -11.5, "minus_T_times_entropy": 89.4}, "the_same_rise_by_the_structures'_B3LYP-D4_kJ_per_mol": 78.5}, "rates": [{"celsius": 25, "barrier_by_ωB97M-V_kJ_per_mol": 69.4, "log10_of_the_rate_per_second_with_1_mol_per_L_of_etchant": {"ωB97M-V": 0.6, "PBE0-D3(BJ)": -0.1, "r²SCAN-D4": 1.6, "LC-ωPBE-D3(BJ)": -0.6, "ωB97M-V in C-PCM": 1.1}, "log10_of_the_dilute_rate_constant_from_the_separate_reactants_by_ωB97M-V_L_per_mol_s": 0.6}, {"celsius": 80, "barrier_by_ωB97M-V_kJ_per_mol": 84.4, "log10_of_the_rate_per_second_with_1_mol_per_L_of_etchant": {"ωB97M-V": 0.4, "PBE0-D3(BJ)": -0.2, "r²SCAN-D4": 1.2, "LC-ωPBE-D3(BJ)": -0.6, "ωB97M-V in C-PCM": 0.7}}], "other_minima": [{"point": "intermediate 3", "what": "an adduct", "molecules": "Si₄H₉O₃F₂⁻ + 4 H₂O", "free_energy_at_25_C_kJ_per_mol": {"ωB97M-V": 14.8, "PBE0-D3(BJ)": 22.7, "r²SCAN-D4": 11.5, "LC-ωPBE-D3(BJ)": 25.6, "ωB97M-V in C-PCM": 14.4}, "energy_without_thermal_terms_by_ωB97M-V_kJ_per_mol": -83.5, "centre": "Si3", "centre's_charge": 1.93, "centre's_neighbours": [{"atoms": "Si3–F8", "group": "F, which leaves", "length_ang": 1.763, "bond_order": 0.44, "charge": -0.62, "hydrogen_bonds_accepted": 0}, {"atoms": "Si3–O2", "group": "O(Si)", "length_ang": 1.661, "bond_order": 0.69, "charge": -1.02, "hydrogen_bonds_accepted": 0, "angle_from_the_leaving_atom": 90}, {"atoms": "Si3–O4", "group": "O(Si)", "length_ang": 1.661, "bond_order": 0.69, "charge": -1.02, "hydrogen_bonds_accepted": 0, "angle_from_the_leaving_atom": 90}, {"atoms": "Si3–O6", "group": "O(Si)", "length_ang": 1.675, "bond_order": 0.66, "charge": -1.0, "hydrogen_bonds_accepted": 1, "angle_from_the_leaving_atom": 89}, {"atoms": "Si3–F10", "group": "F", "length_ang": 1.711, "bond_order": 0.48, "charge": -0.62, "hydrogen_bonds_accepted": 1, "angle_from_the_leaving_atom": 179}]}], "ways_into_side_wells": [{"from": "the reactants' complex", "to": "intermediate 3", "point": "saddle 4", "what": "Between the two ends of its descents, Si3–F10 forms.", "unstable_mode_per_cm": "126i", "that_mode_mostly_changes": ["Si3–F10"], "free_energy_at_25_C_kJ_per_mol": {"ωB97M-V": 36.4, "PBE0-D3(BJ)": 48.3, "r²SCAN-D4": 35.4, "LC-ωPBE-D3(BJ)": 47.5, "ωB97M-V in C-PCM": 42.3}, "energy_without_thermal_terms_by_ωB97M-V_kJ_per_mol": -51.0, "centre": "Si3", "centre's_charge": 1.96, "centre's_neighbours": [{"atoms": "Si3–F8", "group": "F, which leaves", "length_ang": 1.647, "bond_order": 0.56, "charge": -0.61, "hydrogen_bonds_accepted": 0}, {"atoms": "Si3–O2", "group": "O(Si)", "length_ang": 1.621, "bond_order": 0.72, "charge": -1.01, "hydrogen_bonds_accepted": 0, "angle_from_the_leaving_atom": 99}, {"atoms": "Si3–O4", "group": "O(Si)", "length_ang": 1.624, "bond_order": 0.73, "charge": -1.01, "hydrogen_bonds_accepted": 0, "angle_from_the_leaving_atom": 98}, {"atoms": "Si3–O6", "group": "O(Si)", "length_ang": 1.622, "bond_order": 0.74, "charge": -1.01, "hydrogen_bonds_accepted": 0, "angle_from_the_leaving_atom": 99}, {"atoms": "Si3–F10", "group": "F", "length_ang": 2.276, "bond_order": 0.17, "charge": -0.63, "hydrogen_bonds_accepted": 3, "angle_from_the_leaving_atom": 180}]}], "net_reaction": {"about": "That bond's reaction with the neutral reagent, between separate molecules in the continuum with no explicit water, each at 1 mol/L but for water, which is pure. Against eight measured equilibria, ωB97M-V's net reactions are 28 kJ/mol (109%) too favourable for the four in which HF replaces a borate's OH, and 6 (47%) off on average for the rest. Against the NBS tables (Wagman et al., J. Phys. Chem. Ref. Data 11, Suppl. 2, 1982), ωB97M-V in SMD hydrates a lone HF 14 kJ/mol (43%) too weakly, and a water 4 kJ/mol (16%) too strongly, which by itself makes the side with HF too high.", "smiles": "F[Si](O[SiH3])(O[SiH3])O[SiH3] + O >> F + O[Si](O[SiH3])(O[SiH3])O[SiH3]", "free_energy_at_25_C_kJ_per_mol": {"ωB97M-V": 32.2, "PBE0-D3(BJ)": 30.5, "r²SCAN-D4": 34.5, "LC-ωPBE-D3(BJ)": 30.3, "CCSD(T)": 33.7, "ωB97M-V in C-PCM": 30.3}, "energy_without_thermal_terms_by_ωB97M-V_kJ_per_mol": 39.8}, "other_saddles_or_held_points": {"about": "These are the structures' own B3LYP-D4 energies, with no thermal terms, above the reactants' complex. None is on the paths above.", "list": [{"between": ["intermediate 1", "a side reaction's product"], "is_a_saddle": true, "energy_kJ_per_mol": 46.7, "changing_bonds_ang": ["Si–F 2.52", "Si–F 2.37", "F–H 1.01", "O–H 1.41"]}]}, "starts_in_the_search": 8947, "series": ["Si–F, with OH or OSiH₃ on the centre, in which what changes is the number of OSiH₃ groups on the centre", "Si(OSiH₃)₃–F with each etchant"], "structures_ang": {"the separate cluster": ["F -1.086 2.367 -0.563", "Si -0.433 0.937 -0.238", "O 0.934 1.213 0.558", "Si 2.558 0.988 0.772", "O -1.490 0.125 0.658", "Si -1.911 -0.629 2.069", "O -0.168 0.209 -1.644", "Si -0.313 -1.086 -2.662", "H 3.202 2.317 0.859", "H 2.765 0.236 2.030", "H 3.104 0.226 -0.376", "H -2.403 -1.984 1.737", "H -2.980 0.158 2.723", "H -0.724 -0.715 2.952", "H 1.004 -1.755 -2.765", "H -0.735 -0.583 -3.988", "H -1.322 -2.026 -2.122"], "the reactants' complex": ["Si -0.666 2.581 -1.317", "O 0.840 1.913 -1.453", "Si 1.671 0.557 -1.701", "O 2.549 0.101 -0.431", "Si 2.961 -1.107 0.615", "O 0.833 -0.632 -2.391", "Si -0.387 -1.742 -2.273", "F 2.767 0.964 -2.819", "O -2.332 1.605 2.837", "F -0.342 -0.174 0.176", "O -0.492 -2.274 1.747", "O 0.388 1.375 2.147", "O -2.910 0.113 0.515", "H -1.005 2.812 0.101", "H -1.674 1.714 -1.964", "H -0.616 3.884 -2.021", "H 4.439 -1.213 0.620", "H 2.488 -0.767 1.974", "H 2.370 -2.388 0.168", "H -0.147 -2.694 -1.169", "H -1.706 -1.091 -2.151", "H -0.351 -2.493 -3.554", "H -1.357 1.585 2.713", "H -2.657 1.087 2.067", "H -0.410 -1.503 1.126", "H -0.129 -3.021 1.251", "H 0.898 0.817 2.751", "H 0.161 0.781 1.379", "H -3.246 -0.771 0.722", "H -1.938 -0.019 0.334"], "saddle 1": ["Si -3.100 0.521 0.903", "O -1.524 0.509 1.393", "Si -0.052 1.105 1.035", "O 1.163 0.031 0.921", "Si 2.348 -0.661 1.832", "O 0.046 2.483 0.188", "Si -0.307 3.279 -1.210", "F 0.315 1.729 2.521", "O -0.559 0.230 -1.046", "F -0.846 -2.318 -0.788", "O 1.847 -0.067 -2.370", "O 1.552 -2.686 -1.648", "O -0.977 -2.551 1.804", "H -3.407 1.797 0.216", "H -3.940 0.389 2.116", "H -3.367 -0.615 -0.006", "H 2.790 -1.889 1.133", "H 3.492 0.273 1.962", "H 1.839 -1.008 3.180", "H 0.526 2.769 -2.323", "H -1.741 3.139 -1.548", "H 0.008 4.708 -0.980", "H 0.267 0.235 -1.586", "H -0.744 -0.750 -0.939", "H 1.832 -1.037 -2.163", "H 1.826 -0.014 -3.337", "H 0.623 -2.594 -1.281", "H 2.109 -2.890 -0.882", "H -1.094 -1.634 2.094", "H -0.925 -2.480 0.811"], "intermediate 1": ["Si 1.563 -0.683 3.109", "O 1.123 -0.802 1.526", "Si 0.854 0.286 0.312", "O 1.958 0.616 -0.875", "Si 3.152 1.733 -1.079", "O -0.647 1.004 0.204", "Si -1.134 2.573 0.409", "F 1.453 1.593 1.284", "O 0.282 -1.127 -0.713", "F -1.313 -2.803 0.106", "O -0.981 -0.638 -2.976", "O -2.750 -2.502 -2.064", "O -2.551 -0.887 1.464", "H 1.493 -2.050 3.677", "H 2.950 -0.175 3.246", "H 0.638 0.201 3.858", "H 3.770 1.462 -2.400", "H 4.191 1.608 -0.028", "H 2.611 3.113 -1.076", "H -1.148 2.952 1.842", "H -2.515 2.656 -0.123", "H -0.259 3.500 -0.346", "H -0.359 -1.838 -0.310", "H -0.101 -0.890 -1.611", "H -0.545 -0.973 -3.774", "H -1.692 -1.300 -2.766", "H -3.603 -2.124 -1.801", "H -2.260 -2.662 -1.212", "H -2.017 -0.162 1.095", "H -2.162 -1.680 1.022"], "saddle 2": ["Si 2.885 -2.193 0.312", "O 1.997 -0.870 -0.105", "Si 0.383 -0.626 -0.432", "O -0.649 -0.361 0.867", "Si -1.569 -1.441 1.725", "O -0.273 -0.705 -1.960", "Si -0.931 -1.919 -2.855", "F 0.107 -2.367 -0.253", "O -0.692 2.144 2.204", "F -1.958 3.679 0.476", "O 1.880 2.430 1.389", "O -1.114 2.552 -1.434", "O 0.670 1.097 -0.685", "H 4.275 -1.720 0.524", "H 2.893 -3.213 -0.765", "H 2.400 -2.809 1.571", "H -2.524 -2.164 0.854", "H -2.340 -0.626 2.697", "H -0.736 -2.406 2.479", "H -1.352 -1.313 -4.143", "H 0.053 -2.991 -3.139", "H -2.124 -2.506 -2.199", "H -1.198 2.754 1.606", "H -0.706 1.284 1.733", "H 0.978 2.454 1.802", "H 2.082 3.350 1.162", "H -1.534 3.079 -0.558", "H -1.818 2.005 -1.817", "H 1.185 1.562 0.019", "H -0.271 1.843 -1.076"], "intermediate 2": ["Si 1.789 2.051 1.452", "O 0.196 1.955 1.058", "Si -0.818 0.721 0.586", "O -1.499 -0.269 1.748", "Si -2.829 -0.196 2.710", "O 0.516 -0.424 0.399", "Si 0.738 -1.834 1.217", "F -2.176 1.800 0.720", "O 2.140 -0.276 -1.730", "F 1.617 -2.259 -2.951", "O -1.172 0.548 -1.063", "O 0.669 1.740 -2.789", "O -1.120 -1.963 -2.302", "H 2.166 1.050 2.481", "H 2.663 1.881 0.266", "H 2.012 3.408 2.010", "H -2.797 -1.400 3.576", "H -2.817 1.011 3.573", "H -4.083 -0.216 1.916", "H 2.006 -2.412 0.697", "H -0.341 -2.823 0.977", "H 0.898 -1.635 2.679", "H 1.752 0.486 -2.232", "H 1.866 -1.388 -2.424", "H -1.986 1.013 -1.312", "H 1.570 -0.316 -0.911", "H 0.388 1.604 -3.706", "H -0.057 1.364 -2.239", "H -1.099 -1.090 -1.854", "H -0.192 -2.130 -2.555"], "saddle 3": ["Si -2.302 -0.194 0.325", "O -0.730 -0.116 0.841", "Si 0.616 0.717 0.388", "O 1.557 0.487 1.737", "Si 1.495 0.689 3.358", "O 0.463 2.346 0.374", "Si -0.124 3.496 -0.655", "F -0.565 0.932 -1.479", "O 1.677 -2.799 -0.463", "F -0.292 -3.011 -2.412", "O -0.733 -0.819 -3.287", "O 1.658 0.020 -0.692", "O 0.178 -2.673 1.910", "H -3.032 -0.850 1.441", "H -2.463 -1.040 -0.877", "H -2.886 1.148 0.115", "H 2.565 -0.131 3.975", "H 1.714 2.114 3.716", "H 0.180 0.264 3.903", "H 0.535 3.456 -1.980", "H -1.596 3.442 -0.795", "H 0.222 4.792 -0.014", "H 1.812 -1.830 -0.516", "H 1.000 -2.967 -1.151", "H -1.625 -0.783 -3.666", "H -0.705 -0.108 -2.564", "H 1.350 0.098 -1.608", "H -0.201 -1.791 1.741", "H 0.730 -2.824 1.109", "H -0.497 -2.065 -2.777"], "the products' complex": ["Si -0.220 -2.109 2.571", "O 0.004 -0.865 1.494", "Si -0.880 0.194 0.614", "O -2.445 -0.025 0.953", "Si -3.978 -0.444 0.514", "O -0.600 -0.134 -0.964", "Si -0.537 -1.462 -1.964", "F 1.969 2.487 1.117", "O 0.956 1.846 -2.478", "F 2.191 3.692 -0.844", "O 2.941 -0.132 -1.976", "O 2.799 -0.067 0.837", "O -0.490 1.720 0.956", "H -1.092 -3.140 1.963", "H -0.845 -1.592 3.811", "H 1.116 -2.671 2.864", "H -4.230 -1.845 0.922", "H -4.130 -0.312 -0.954", "H -4.922 0.461 1.207", "H -1.869 -2.112 -1.980", "H 0.475 -2.418 -1.463", "H -0.183 -0.981 -3.315", "H 1.332 2.561 -1.924", "H 0.307 1.396 -1.908", "H 2.895 -0.148 -0.994", "H 2.289 0.556 -2.230", "H 2.599 0.888 0.974", "H 1.977 -0.515 1.105", "H 2.112 3.161 0.057", "H 0.462 2.010 1.035"], "intermediate 3": ["Si -0.019 2.539 3.389", "O -0.745 1.386 2.464", "Si -0.357 0.668 1.018", "O 0.575 -0.707 0.976", "Si 2.193 -0.973 0.844", "O -0.882 1.344 -0.421", "Si -0.228 2.556 -1.343", "F 1.099 1.657 0.923", "O 0.248 -3.603 -1.281", "F -1.776 -0.284 1.098", "O 0.588 -1.317 -2.787", "O -2.172 -2.628 -0.314", "O -1.995 -0.546 -2.203", "H -0.883 2.733 4.580", "H 0.092 3.831 2.670", "H 1.326 2.111 3.846", "H 2.379 -2.446 0.820", "H 2.940 -0.421 2.000", "H 2.740 -0.411 -0.415", "H -1.178 2.764 -2.463", "H 1.087 2.170 -1.907", "H -0.104 3.818 -0.579", "H 0.486 -2.800 -1.808", "H -0.329 -0.978 -2.633", "H 1.171 -0.647 -2.398", "H -2.195 -1.335 -1.649", "H -1.297 -3.012 -0.557", "H -1.970 -1.902 0.309", "H -1.758 0.139 -1.543", "H 0.964 -3.709 -0.638"], "saddle 4": ["Si 3.052 -0.913 0.878", "O 1.761 -0.539 -0.066", "Si 1.268 0.329 -1.343", "O 1.064 1.928 -1.149", "Si -0.081 3.048 -0.751", "O 0.340 -0.429 -2.436", "Si -1.240 -0.704 -2.826", "F 2.674 0.373 -2.200", "O -0.841 -2.217 0.755", "F -0.674 0.280 -0.158", "O -3.236 0.837 0.237", "O -0.048 -1.871 3.342", "O 0.023 0.829 2.447", "H 2.616 -1.921 1.870", "H 3.540 0.300 1.576", "H 4.149 -1.476 0.053", "H -1.332 2.832 -1.510", "H -0.352 3.063 0.701", "H 0.490 4.361 -1.138", "H -1.849 -1.730 -1.952", "H -2.032 0.545 -2.782", "H -1.229 -1.215 -4.218", "H -0.789 -1.299 0.389", "H -1.769 -2.475 0.655", "H -2.283 0.645 0.060", "H -3.582 1.142 -0.614", "H 0.851 -2.229 3.405", "H -0.340 -2.086 2.420", "H -0.201 0.660 1.506", "H 0.049 -0.066 2.847"]}, "run_times": ["search by a learned potential (OrbMol-v2) plus a model of solvation (30 atoms): 758 s on 32 vCPUs (AMD EPYC).", "convergence of saddles, with the descents to their ends, by B3LYP-D4 in C-PCM water, in PySCF, 5 runs (30 atoms): 715 to 3,575 s each on 16 vCPUs (AMD EPYC, Intel Xeon).", "relaxation of the lowest candidates by B3LYP-D4 in C-PCM water, in PySCF, 5 runs (30 atoms): 504 to 712 s each on 16 vCPUs (AMD EPYC, Intel Xeon).", "vibrations by B3LYP-D4 in C-PCM water, in PySCF, 9 runs (30 atoms): 630 to 1,004 s each on 32 vCPUs (AMD EPYC, Intel Xeon).", "def2-TZVPD single points in PySCF, in four functionals in SMD water, and in ωB97M-V also in C-PCM and a vacuum, 9 runs (30 atoms): 585 to 927 s each on 8 vCPUs (AMD EPYC, Intel Xeon).", "search by a learned potential (OrbMol-v2) plus a model of solvation, 4 runs (13 to 18 atoms): 159 to 417 s each on 16 vCPUs (AMD EPYC).", "relaxation of the lowest candidates by B3LYP-D4 in C-PCM water, in PySCF, 2 runs (17 to 18 atoms): 213 to 395 s each on 8 vCPUs (AMD EPYC).", "vibrations by B3LYP-D4 in C-PCM water, in PySCF, 2 runs (17 to 18 atoms): 227 to 315 s each on 16 vCPUs (AMD EPYC).", "relaxation of the lowest candidates by B3LYP-D4 in C-PCM water, in PySCF, 3 runs (2 to 13 atoms): 12 to 125 s each on 4 vCPUs (AMD EPYC).", "vibrations by B3LYP-D4 in C-PCM water, in PySCF, 3 runs (2 to 13 atoms): 7 to 176 s each on 4 vCPUs (AMD EPYC).", "search by a learned potential (OrbMol-v2) plus a model of solvation, 2 runs (2 to 3 atoms): 10 to 11 s each on 4 vCPUs (AMD EPYC).", "def2-TZVPD single points in PySCF, in four functionals in SMD water, and in ωB97M-V also in C-PCM and a vacuum, 5 runs (2 to 18 atoms): 11 to 286 s each on 4 vCPUs (AMD EPYC)."]}